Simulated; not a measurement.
{"series": "CCHCHCO* → CHCHC* + CO*, on the clean faces of conductors", "what_changes": "the face", "about": "These values are gathered from the members' own records, and the series may have further members that aren't given here. A pair of members is compared in the methods that have both. The methods disagree on it if two put it in opposite orders, each by more than any stated margin, and it's otherwise too close to tell if one is within that margin. Signs are counted likewise. A percentage is null where the mean size is within the margin. Agreement between methods doesn't show that they're right.", "quantities": [{"quantity": "the reaction's energy, in eV", "methods_and_checks": ["Plane-wave PAW DFT. rev-vdW-DF2 made the structures and vibrations, from starts that learned potentials proposed, and r²SCAN+rVV10, optB88-vdW and RPBE are single points on those structures. optB88-vdW is close kin to rev-vdW-DF2, so their agreement shows little, and RPBE has no dispersion, so it binds large fragments too weakly. A star marks what is adsorbed. Each fragment is alone in its cell on a clean face, where a film that grows is crowded and rough. Energies are electronic, with no zero-point energy unless they say so. Against 9 binding energies of H, O and small molecules on Ru, Rh and Ir, derived from measurements, the mean absolute error was 0.33 eV (29% of the mean size) in rev-vdW-DF2, 0.49 (43%) in r²SCAN+rVV10, 0.33 (29%) in optB88-vdW and 0.29 (25%) in RPBE. In rev-vdW-DF2, all of them were too strong. RPBE's error is mostly that of NH₃ and two alkanes, which it binds too weakly or not at all. In rev-vdW-DF2, 7 differences between them of over 0.2 eV (0.61 on average) were 25% off, and 100% had the right sign. So rev-vdW-DF2 missed our pass mark (0.2 eV and 25%, with differences under 50% off and 85% right in sign). Trends between faces are barely tested. No measured case had a halogen, a precursor or a large ligand, or was on Mo or a compound."], "members": [{"member": "Ir(100)", "rev-vdW-DF2": -0.69, "r²SCAN+rVV10": -0.83, "optB88-vdW": -0.7, "RPBE": -0.8}, {"member": "Ir(211)", "rev-vdW-DF2": -1.26, "r²SCAN+rVV10": -1.48, "optB88-vdW": -1.18, "RPBE": -1.23}, {"member": "Ni(111)", "rev-vdW-DF2": -0.67, "r²SCAN+rVV10": -0.59, "optB88-vdW": -0.57, "RPBE": -0.63}, {"member": "Pt(111)", "rev-vdW-DF2": -0.48, "r²SCAN+rVV10": -0.74, "optB88-vdW": -0.28, "RPBE": -0.19}, {"member": "Rh(111)", "rev-vdW-DF2": -0.43, "r²SCAN+rVV10": -0.47, "optB88-vdW": -0.42, "RPBE": -0.56}, {"member": "Rh(211)", "rev-vdW-DF2": -1.01, "r²SCAN+rVV10": -1.1, "optB88-vdW": -1.05, "RPBE": -1.38}, {"member": "Ru(0001)", "rev-vdW-DF2": -0.3, "r²SCAN+rVV10": -0.37, "optB88-vdW": -0.36, "RPBE": -0.56}, {"member": "Ru(10-11)", "rev-vdW-DF2": -0.43, "r²SCAN+rVV10": -0.46, "optB88-vdW": -0.35, "RPBE": -0.58}], "agreement": {"margin": 0.05, "all methods but RPBE": {"on_each_member's_sign": {"agree": 8, "disagree": 0}, "on_each_pair's_order": {"agree": 21, "disagree": 4, "too_close_to_tell": 3}}, "all methods": {"on_each_member's_sign": {"agree": 8, "disagree": 0}, "on_each_pair's_order": {"agree": 18, "disagree": 5, "too_close_to_tell": 5}}, "r²SCAN+rVV10 against rev-vdW-DF2": {"on_each_member's_sign": {"agree": 8, "disagree": 0}, "on_each_pair's_order": {"agree": 23, "disagree": 1, "too_close_to_tell": 4}, "mean_difference": -0.0963, "mean_absolute_difference_as_percent_of_the_mean_size": 17.6, "mean_absolute_difference_in_changes_between_members_as_percent_of_their_mean_size": 34.5}, "optB88-vdW against rev-vdW-DF2": {"on_each_member's_sign": {"agree": 8, "disagree": 0}, "on_each_pair's_order": {"agree": 22, "disagree": 1, "too_close_to_tell": 5}, "mean_difference": 0.045, "mean_absolute_difference_as_percent_of_the_mean_size": 11.0, "mean_absolute_difference_in_changes_between_members_as_percent_of_their_mean_size": 27.0}, "RPBE against rev-vdW-DF2": {"on_each_member's_sign": {"agree": 8, "disagree": 0}, "on_each_pair's_order": {"agree": 19, "disagree": 2, "too_close_to_tell": 7}, "mean_difference": -0.0825, "mean_absolute_difference_as_percent_of_the_mean_size": 26.2, "mean_absolute_difference_in_changes_between_members_as_percent_of_their_mean_size": 63.1}}}, {"quantity": "the barrier, as the rise from the reactants to the highest of them, the top and the products, in eV", "methods_and_checks": ["Plane-wave PAW DFT. rev-vdW-DF2 made the structures and vibrations, from starts that learned potentials proposed, and r²SCAN+rVV10, optB88-vdW and RPBE are single points on those structures. optB88-vdW is close kin to rev-vdW-DF2, so their agreement shows little, and RPBE has no dispersion, so it binds large fragments too weakly. A star marks what is adsorbed. Each fragment is alone in its cell on a clean face, where a film that grows is crowded and rough. Energies are electronic, with no zero-point energy unless they say so. Against 15 barriers of small molecules on Ru, Rh, Ir and NiAl, derived from measurements (three are those of functionals that match molecular beams, one of them RPBE), the mean absolute error was 0.41 eV (46% of the mean size) in rev-vdW-DF2, 0.50 (55%) in r²SCAN+rVV10, 0.35 (39%) in optB88-vdW and 0.16 (18%) in RPBE. On average rev-vdW-DF2 put the 7 from the gas 0.56 eV (77%) too low, the 5 splittings on the surface 0.29 eV (31%) too low and the 3 recombinations 0.28 eV (22%) too high. In rev-vdW-DF2, 29 differences between them of over 0.2 eV (0.87 on average) were 58% off, and 86% had the right sign. So rev-vdW-DF2 missed our pass mark (0.2 eV and 25%, with differences under 50% off and 85% right in sign). RPBE met it. Trends between faces are barely tested. No measured case had a halogen, a precursor or a large ligand, or was on Mo or a silicide."], "members": [{"member": "Ir(100)", "rev-vdW-DF2": 0.79, "r²SCAN+rVV10": 0.75, "optB88-vdW": 0.82, "RPBE": 0.77}, {"member": "Ir(211)", "rev-vdW-DF2": 0.28, "r²SCAN+rVV10": 0.17, "optB88-vdW": 0.41, "RPBE": 0.43}, {"member": "Ni(111)", "rev-vdW-DF2": 0.52, "r²SCAN+rVV10": 0.46, "optB88-vdW": 0.63, "RPBE": 0.53}, {"member": "Pt(111)", "rev-vdW-DF2": 0.82, "r²SCAN+rVV10": 0.72, "optB88-vdW": 0.94, "RPBE": 1.04}, {"member": "Rh(111)", "rev-vdW-DF2": 0.87, "r²SCAN+rVV10": 0.92, "optB88-vdW": 0.87, "RPBE": 0.68}, {"member": "Rh(211)", "rev-vdW-DF2": 0.23, "r²SCAN+rVV10": 0.21, "optB88-vdW": 0.22, "RPBE": 0.0}, {"member": "Ru(0001)", "note": "The saddle's mode hardly changes the reacting C–C distance, so it's mainly another motion, such as a turn, a slide or an approach to the slab.", "rev-vdW-DF2": 0.79, "r²SCAN+rVV10": 0.83, "optB88-vdW": 0.75, "RPBE": 0.6}, {"member": "Ru(10-11)", "rev-vdW-DF2": 0.79, "r²SCAN+rVV10": 0.84, "optB88-vdW": 0.84, "RPBE": 0.66}], "agreement": {"margin": 0.05, "all methods but RPBE": {"on_each_member's_sign": {"agree": 8, "disagree": 0}, "on_each_pair's_order": {"agree": 18, "disagree": 4, "too_close_to_tell": 6}}, "all methods": {"on_each_member's_sign": {"agree": 7, "disagree": 0, "too_close_to_tell": 1}, "on_each_pair's_order": {"agree": 18, "disagree": 6, "too_close_to_tell": 4}}, "r²SCAN+rVV10 against rev-vdW-DF2": {"on_each_member's_sign": {"agree": 8, "disagree": 0}, "on_each_pair's_order": {"agree": 20, "disagree": 0, "too_close_to_tell": 8}, "mean_difference": -0.0238, "mean_absolute_difference_as_percent_of_the_mean_size": 9.2, "mean_absolute_difference_in_changes_between_members_as_percent_of_their_mean_size": 27.4}, "optB88-vdW against rev-vdW-DF2": {"on_each_member's_sign": {"agree": 8, "disagree": 0}, "on_each_pair's_order": {"agree": 18, "disagree": 0, "too_close_to_tell": 10}, "mean_difference": 0.0487, "mean_absolute_difference_as_percent_of_the_mean_size": 9.6, "mean_absolute_difference_in_changes_between_members_as_percent_of_their_mean_size": 27.4}, "RPBE against rev-vdW-DF2": {"on_each_member's_sign": {"agree": 7, "disagree": 0, "too_close_to_tell": 1}, "on_each_pair's_order": {"agree": 18, "disagree": 1, "too_close_to_tell": 9}, "mean_difference": -0.0475, "mean_absolute_difference_as_percent_of_the_mean_size": 22.4, "mean_absolute_difference_in_changes_between_members_as_percent_of_their_mean_size": 69.6}}}]}